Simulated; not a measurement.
{"formula": "CoRuP", "space_group": "P4/nmm", "property": "optical response and colour of a metal", "method": {"name": "r²SCAN", "program": "dft", "known_error": "In our tests on 21 metals, its reflectance near 633 nm missed the measured one by 4 percentage points in the median, but by 19 to 28 in copper, TiN and AuAl₂, and in an earlier test by 38 in VN."}, "notes": ["The spectrum is that of independent particles, without local fields or spin–orbit coupling. The free electrons' damping isn't calculated, but taken as 0.1 eV. The transitions between bands are smeared by 0.1 eV, and their lifetimes, which would smooth peaks and dips, are left out.", "A reflectance is a flat surface's at normal incidence, and the colour is that of its mirror reflection in daylight. They and ε are means over polarisations. The film is free-standing and has that mean ε, and the sunlight is AM1.5G. The sphere is far smaller than the wavelength, and a value for a range is a mean over photon energy.", "These are the figures of the magnetic order that is given, and can change much with that order. The plasma energy and colour can be far off if the moments are false.", "The lowest plasmon is taken as the first energy at which ε₁ rises through zero with an ε₂ under 2, or under 5 if that zero is sharp.", "The remaining notes are on the crystal's structure and ground state.", "r²SCAN puts the magnetic metals Cr, Fe and Co too low in energy beside many of their compounds, so one that has been made can seem unstable, most of all where that element is among its competing phases.", "r²SCAN can give a metal moments that are too large, or that the real one lacks, and can choose the wrong order."], "caution": "The crystal's structure or ground state is in some doubt; see the notes after the results.", "values": {"unscreened_plasma_energy_of_free_electrons_eV": 2.52, "least_unscreened_plasma_energy_over_polarisations_eV": 2.43, "polarisation_of_plasmon_and_onset": "none, as they are those of the mean ε", "lowest_plasmon_eV": null, "interband_onset_eV": null, "reflectance_percent": {"450 nm": 52, "550 nm": 58, "633 nm": 59, "650 nm": 59}, "permittivity_at_633_nm": {"ε1": 9.6, "ε2": 35}, "interband_ε2": {"0.5 eV": 15, "0.75 eV": 17, "1 eV": 22, "1.25 eV": 27, "1.5 eV": 28, "2 eV": 34, "3 eV": 15, "5 eV": 7.6}, "colour_CIELAB": {"L*": 81, "a*": -1, "b*": 5, "C*": 6}, "sunlight_absorbed_by_an_opaque_piece_percent": 46, "daylight_through_a_10_nm_film_percent": 15, "width_of_hyperbolic_range_eV": 0.0, "absorption_of_a_small_sphere_in_water_um2_per_um3": {"400 to 700 nm": 11, "700 to 1350 nm": 2.5}, "mean_interband_ε2_from_800_to_2500_nm": 22}, "structure": {"origin_choice": 2, "cell": {"a": 3.543, "c": 5.654}, "sites": [["Co", "2a", 0.75, 0.25, 0], ["Ru", "2c", 0.25, 0.25, 0.3607], ["P", "2c", 0.25, 0.25, 0.7594]], "relaxed_in": "r²SCAN", "starting_structure": "a calculated one from the Alexandria database"}, "ground_state": {"method": "r²SCAN", "program": "dft", "energy_above_hull_meV_per_atom": 34, "magnetic_order": "ferromagnetic"}, "notes_on_the_results": {"notes": ["The free electrons' plasma energy is 2.52 eV (2.4 across c and 2.7 along c). The mean ε₁ first rises through zero at 0.38 eV, but with an ε₂ of 26 that is too damped to count as a plasmon. The mean ε has no plasmon up to 24 eV. By axis, the lowest plasmons are: 6.97 eV (a zero at 0.39 eV is too damped) across c and none under 8 eV (a zero at 0.36 eV is too damped) along c.", "Up to 8 eV, the mean ε₂ of the transitions between bands has local peaks of 36 at 1.9 eV and 11 at 6.0 eV. It is already over 1 at 0.3 eV, the lowest energy that is looked at, so no onset is given.", "At 633 nm, by axis, ε is 15 + 31i across c and −1.5 + 44i along c. Depending on the polarisation, it reflects 56% across c and 66% along c, a contrast of 10 points.", "Between 0.5 and 5 eV, a small sphere of it in water absorbs with its most prominent peak at 4.76 eV, where its cross-section for each volume is 56 μm² per μm³ and ε is 0.07 + 7.1i for the polarisation that absorbs most. The sphere's plasmon needs ε₁ near −3.5 and a small ε₂.", "From 1.94 eV to 3.27 eV, ε₁ is negative for one polarisation and positive for another, and that is the widest of several such stretches. But to count as hyperbolic it has to be larger in size than ε₂ in both, and no such range is 0.05 eV wide. Within that stretch it comes nearest at 2.89 eV, where ε is 3.8 + 16i across c and −3.5 + 15i along c.", "The remaining notes are on the crystal's structure and ground state.", "The crystal lies 34 meV per atom above another structure of this formula, one built by analogy with a form of FeCoP, in space group Pnma.", "The ground state leaves out spin–orbit coupling, which is strong on Ru, and can change or remove the moments, and with them the order and any gap."]}, "run_times": {"this_property": ["r²SCAN single point with independent-particle optics (6 atoms, 1,568 k-points, 392-point k-mesh for the optics, 85 bands, k·p interpolation between the k-points, spin-polarised): 95 s on 4 vCPUs (AMD EPYC)."]}}